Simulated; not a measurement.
{"formula": "TbRh3B2", "space_group": "P6/mmm", "property": "optical response and colour of a metal", "method": {"name": "r²SCAN", "program": "our DFT code", "known_error": "In our tests on 21 metals, its reflectance near 633 nm missed the measured one by 4 percentage points in the median, but by 19 to 28 in copper, TiN and AuAl₂, and in an earlier test by 38 in VN."}, "notes": ["The spectrum is that of independent particles, without local fields or spin–orbit coupling. The free electrons' damping isn't calculated, but taken as 0.1 eV. The transitions between bands are smeared by 0.1 eV, and their lifetimes, which would smooth peaks and dips, are left out.", "A reflectance is a flat surface's at normal incidence, and the colour is that of its mirror reflection in daylight. They and ε are means over polarisations. The film is free-standing and has that mean ε, and the sunlight is AM1.5G. The sphere is far smaller than the wavelength, and a value for a range is a mean over photon energy.", "The 4f electrons of Tb are held in the core, so every transition from or to them is missing.", "The lowest plasmon is taken as the first energy at which ε₁ rises through zero with an ε₂ under 2, or under 5 if that zero is sharp. The strongest peak of energy loss can lie far higher. Over 8 eV ε₁ often grazes zero, so the plasmon can be many eV wide, and another zero could have counted. Its energy hasn't been tested against measurement.", "The remaining notes are on the crystal's structure and ground state.", "Tb is calculated as trivalent, with its 4f electrons held in the core, so their moment and levels are left out. Its PAW file is pslibrary's, regenerated with an added f projector that was set by agreement with VASP."], "values": {"unscreened_plasma_energy_of_free_electrons_eV": 4.92, "least_unscreened_plasma_energy_over_polarisations_eV": 3.0, "polarisation_of_plasmon_and_onset": "along c", "lowest_plasmon_eV": 12.96, "interband_onset_eV": null, "reflectance_percent": {"450 nm": 48, "550 nm": 53, "633 nm": 58, "650 nm": 60}, "permittivity_at_633_nm": {"ε1": -3.1, "ε2": 16}, "interband_ε2": {"0.5 eV": 38, "0.75 eV": 41, "1 eV": 27, "1.25 eV": 26, "1.5 eV": 28, "2 eV": 15, "3 eV": 13, "5 eV": 8.2}, "plasmonic_quality_−ε1/ε2_at_633_nm": 0.2, "colour_CIELAB": {"L*": 78, "a*": 2, "b*": 6, "C*": 7}, "sunlight_absorbed_by_an_opaque_piece_percent": 40, "daylight_through_a_10_nm_film_percent": 30, "width_of_hyperbolic_range_eV": 0.0, "absorption_of_a_small_sphere_in_water_um2_per_um3": {"400 to 700 nm": 18, "700 to 1350 nm": 3.7}, "mean_interband_ε2_from_800_to_2500_nm": 32}, "structure": {"cell": {"a": 5.394, "c": 3.114}, "sites": [["Tb", "1a", 0, 0, 0], ["Rh", "3g", 0.5, 0, 0.5], ["B", "2c", "1/3", "2/3", 0]], "relaxed_in": "r²SCAN", "starting_structure": "a calculated one from the Materials Project"}, "ground_state": {"method": "r²SCAN", "program": "our DFT code", "energy_above_hull_meV_per_atom": 0, "magnetic_order_without_4f_moments": "none"}, "notes_on_the_results": {"notes": ["The free electrons' plasma energy is 4.92 eV (3.0 across c and 7.4 along c). The plasmon is given for light polarised along c, where the crystal conducts best. That polarisation's ε₁ first rises through zero at 2.86 eV, but with an ε₂ of 7.2 that is too damped to count as a plasmon. The lowest zero that is sharp, or has little loss, is the plasmon at 12.96 eV.", "Up to 8 eV, the mean ε₂ of the transitions between bands has a local peak of 8.4 at 6.7 eV. For light polarised along c, the ε₂ of the transitions between bands is already over 1 at 0.3 eV, the lowest energy that is looked at, so no onset is given. A clear window, in which it stays under 1 just above the plasmon, is looked for only where the plasmon lies under 5 eV.", "At 633 nm, by axis, ε is 1.0 + 19i across c and −11 + 9.9i along c. Depending on the polarisation, it reflects 52% across c and 71% along c, a contrast of 19 points.", "Between 0.5 and 5 eV, a small sphere of it in water absorbs with its most prominent peak at 4.29 eV, where its cross-section for each volume is 49 μm² per μm³ and ε is −0.72 + 7.0i for the polarisation that absorbs most. The sphere's plasmon needs ε₁ near −3.5 and a small ε₂.", "From 0.43 eV to 1.60 eV, ε₁ is negative for one polarisation and positive for another, and that is the widest of several such stretches. But to count as hyperbolic it has to be larger in size than ε₂ in both, and no such range is 0.05 eV wide. Within that stretch it comes nearest at 1.18 eV, where ε is 18 + 31i across c and −41 + 17i along c."]}, "run_times": {"this_property": ["Our DFT code, r²SCAN single point with independent-particle optics (6 atoms, 896 k-points, 46 empty bands): 9.4 min on 4 vCPUs (AMD EPYC)."]}}